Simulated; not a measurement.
{"formula": "Y3PtGa3Si2", "space_group": "P-62m", "property": "orbital make-up of the electronic states", "method": {"name": "r²SCAN, with Löwdin's projections of the states", "program": "our DFT code", "known_error": "In our tests on 61 crystals, our DFT code and VASP agreed within 0.05 eV on a centre and 1 point on a share nine times in ten, but another choice of orbitals often changes a share by 10 to 60% of itself, and typically moves a centre by 0.1 eV, or by 0.3 for an early metal's d and 0.7 for a metal's p."}, "notes": ["Our DFT code projects the states on free atoms' orbitals, made orthogonal by Löwdin's method, and our own script averages over energy, so counts and shares are approximate.", "A shell's centre is the mean energy of the middle 80% of its filled states, over all its element's atoms, and its marks are the means around their 10% and 90% points. Its count includes its share of the bonds, so a formally empty shell has one too.", "Energies are from the Fermi level, and states are counted down to −12 eV, or −17 for Y 4d, Ga 4s, Ga 4p and Si 3p. A shell may have gaps between its marks, so its centre is a mean and needn't be a level. Weight in a distant band can pull a mark far out, and the centre too.", "Densities of states are of both spins, and are converged to about 5%, except beside narrow peaks and in dips. Those at the Fermi level are averaged over about 0.1 eV, so beside a steep edge they take in its tail.", "The rest of the states lies in shells that aren't named, such as most elements' outer s, or in no orbital, as between the atoms. Most metals' empty p shells aren't projected on, so their neighbours' counts and shares take in part of that weight.", "The d shell of Y is wide enough to take in part of the neighbours' states, so its weight in the filled states and at the Fermi level can be too high.", "These states are calculated without spin–orbit coupling, which would split Pt 5d."], "values": {"filled_shells": {"Y 4d": {"electrons_per_atom": 2.2, "centre_eV": -3.0, "lower_mark_eV": -7.7, "upper_mark_eV": -0.5}, "Pt 5d": {"electrons_per_atom": 8.9, "centre_eV": -4.29, "lower_mark_eV": -5.6, "upper_mark_eV": -2.8}, "Ga 4s": {"electrons_per_atom": 1.1, "centre_eV": -7.36, "lower_mark_eV": -10.2, "upper_mark_eV": -2.6}, "Ga 4p": {"electrons_per_atom": 2.2, "centre_eV": -3.96, "lower_mark_eV": -8.5, "upper_mark_eV": -1.2}, "Si 3p": {"electrons_per_atom": 2.9, "centre_eV": -3.23, "lower_mark_eV": -6.5, "upper_mark_eV": -1.6}}, "states_at_the_fermi_level_per_eV_per_atom": 0.41, "mean_states_per_eV_per_atom_in_ranges_from_the_fermi_level": {"−1.5 to 0 eV": 0.27, "−0.3 to 0 eV": 0.4, "0 to 0.3 eV": 0.46, "0 to 1.5 eV": 0.58}, "shares_at_the_fermi_level_percent": {"Y 4d": 44, "Ga 4p": 20, "Pt 5d": 10, "Si 3p": 8, "Ga 4s": 8, "the rest": 9}, "states_at_the_fermi_level_per_eV_per_atom_of_its_element": {"Y 4d": 0.53, "Pt 5d": 0.37, "Ga 4s": 0.098, "Ga 4p": 0.25, "Si 3p": 0.15}}, "structure": {"cell": {"a": 6.904, "c": 4.205}, "sites": [["Y", "3f", 0.4158, 0, 0], ["Pt", "1a", 0, 0, 0], ["Ga", "3g", 0.76, 0, 0.5], ["Si", "2d", "1/3", "2/3", 0.5]], "relaxed_in": "r²SCAN", "starting_structure": "a calculated one from the Alexandria database"}, "ground_state": {"method": "r²SCAN", "program": "our DFT code", "energy_above_hull_meV_per_atom": 102, "magnetic_order": "none"}, "notes_on_the_results": {"notes": ["Within 1.5 eV of the Fermi level the density of states, per eV and atom and averaged over about 0.1 eV, is highest (1.00) at +1.15 eV. It stays above half of that from +0.78 to +1.48 eV. Within 1.5 eV of the Fermi level it is lowest (0.15) at −0.95 eV."]}, "run_times": {"this_property": ["Our DFT code, r²SCAN single point with density of states (9 atoms, 324 k-points, 1,936-point k-mesh for the density of states): 21 s on 16 vCPUs (AMD EPYC)."]}}